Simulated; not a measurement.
{"formula": "BaTiO3", "space_group": "R3m", "property": "point defect", "of": {"defect": "Cl on O's site"}, "method": {"name": "r²SCAN supercell at one k-point, searched from several starting structures in PBEsol, relaxed in VASP, given its energies by single points in our DFT code, corrected for its size, and set against HSE06's band edges, with VASP's changes of energy in a larger supercell of 130 atoms", "program": "VASP 6.6.1 for the supercells' structures, with our DFT code for their energies, our DFT code for the band edges and the permittivity, and pydefect 0.10.1 for the correction", "known_error": "Twenty donors' levels were 0.15 eV from measured ones on average, but the seven deeper than 0.1 eV were 0.4 off and the worst 1.4; formation energies were 0.5 eV off for Schottky and Frenkel pairs, nearly all in halides, and a like calculation of neutral oxygen vacancies was 0.8 eV off; those tests had no larger supercell. All those tests but the oxygen vacancies' had VASP's energies for the supercells, and not our DFT code's. The cells weren't relaxed again in our DFT code, which would usually change the energies only slightly."}, "notes": ["Charges from +1 to −1 were calculated, in a supercell of 60 atoms whose images lie 9.8 Å apart. There, at one mean-value k-point, away from Γ, VASP relaxed eight defect structures with PBEsol, and then, with r²SCAN, the best at each charge that the defect held. A relaxation stops, often at its first step in the second functional, once it is predicted to gain under 4 meV more in the first or 8 meV in the second, and that gain is counted. One that runs out of steps may have up to 50 meV left. The size correction (after Kumagai and Oba) uses a static permittivity of 24 to 46 by axis.", "Only the nearest neighbours are listed, so longer bonds may be left out. In such a compound of Ti, HSE06's gap may be too wide as well as too narrow, and the levels' depths err with it. The edges' error also passes into the formation energies of charged states, and of those with a shallow or localised carrier.", "The remaining notes are on the crystal's structure and ground state.", "The gap in r²SCAN is typically 20 to 30% too narrow, by our tests."], "caution": "Some of these results are doubtful; see the notes after them.", "values": {"host_band_gap_eV": 3.96, "stable_charges": [1], "further_charges_may_be_stable": true, "transition_levels": [], "formation_energy_with_fermi_level_at_valence_band_top_eV": {"+1": -1.24}, "formation_energy_with_fermi_level_in_mid_gap_eV": 0.74, "growth_for_these_energies": {"favours_the_defect": "most", "chemical_potentials_from_elements_at_0_K_eV": {"Cl": -3.54, "O": -4.83}, "in_equilibrium_with": ["solid BaCl₂ from the Materials Project", "solid TiO from the Materials Project"]}}, "structure": {"cell": {"a": 5.68, "c": 6.994}, "sites": [["Ba", "3a", 0, 0, 0], ["Ti", "3a", 0, 0, 0.4865], ["O", "9b", 0.1635, 0.8365, 0.3496]], "relaxed_in": "r²SCAN", "starting_structure": "a measured one from the Crystallography Open Database"}, "ground_state": {"method": "r²SCAN", "program": "our DFT code", "energy_above_hull_meV_per_atom": 0, "magnetic_order": "none"}, "notes_on_the_results": {"notes": ["Aligned by the mean electrostatic potential, HSE06's valence-band top lies 0.71 eV below r²SCAN's, and its conduction-band bottom 0.42 eV above r²SCAN's, whose gap is 2.82 eV with the supercell's settings. Unless it is said below, a deep level stays put while those edges move, so its depth changes by that edge's shift.", "The formation energies and levels are from single points in our DFT code with r²SCAN, at the same k-point, on the structures that VASP relaxed: the perfect cell's and the defect's at a charge of +1, and also as the trapped electron distorts it. The elements' energies are our DFT code's too, as the chemical potentials are. The structures, the spins, the orbitals that decide which states count and the changes in the larger supercell are VASP's. So are r²SCAN's own gap and band edges above, and the energy by which the perfect crystal traps a carrier, which therefore compares only roughly with the energies here.", "With r²SCAN, VASP also relaxed the states that are stable or nearly so in a larger supercell, of 130 atoms whose images lie 12.7 Å apart, and corrected them likewise. That changed their energies by −0.02 eV at +1 and +0.08 eV at 0 with the electron trapped. The results include those changes, while the structures and any other state's energy are the first cell's. Counting from the valence-band top, the first cell alone gave (+1/0) at 3.72 eV. Not all of that is settled. A still larger cell might move (+1/0) by up to as much again, either way.", "It isn't known whether the defect can turn negative.", "At a charge of +1, it has 2 Ti at 2.35 Å and 4 Ba at 2.89 to 2.99 Å, where O had 2 Ti at 1.87 to 2.16 Å and 4 Ba at 2.78 to 2.93 Å. At a charge of 0 the defect has the localised electron. 54% of its orbital is on one Ti, with 15% in all on two more Ti nearby. The first Ti's 5 bonds to O, of 1.81 to 2.17 Å, change by between −0.07 and +0.16 Å, and its bond to Cl, of 2.34 Å, shortens by 0.01 Å.", "These further numbers aren't settled. The distortion that traps the electron costs 0.64 eV, so that its light would peak at 3.17 eV.", "An electron traps itself beside it by 0.22 eV, and in the perfect crystal by 0.27 eV, both by VASP, so the defect hardly binds it, and the energy and levels at a charge of 0 aren't counted.", "These numbers aren't settled, and are only for information. With the Fermi level at the valence-band top, the formation energy came out at 2.58 eV at a charge of 0. A localised carrier's energy is from an orbital of the distorted cell without it, and moves with its band edge from r²SCAN to HSE06. Counted from the valence-band top, the runs put the level (+1/0) at 3.82 eV.", "Cl₂ and O₂ are taken as no richer than at 1000 K and 1 bar, and all else is at 0 K. With the Fermi level less than 1.24 eV above the valence-band top its energy is below zero, so it would form until it had pushed the Fermi level back."]}, "run_times": {"this_property": ["Our DFT code, r²SCAN single point, 5 runs: from 6 s (5 atoms, 128 k-points) to 22 s (60 atoms, 1 k-point, charged cell) on 4 vCPUs, summing to 76 s.", "Our DFT code, HSE06 single point with band energies (5 atoms, 128 k-points, bands at 2 k-points): 14 s on 16 vCPUs (AMD EPYC).", "Our DFT code, r²SCAN single point with band energies, 2 runs (5 atoms, 250 k-points): 6 s (bands at 4 k-points) and 11 s (bands at 22 k-points) on 4 vCPUs.", "Our DFT code, r²SCAN DFPT Γ-point phonons, permittivity and Born charges with their ground state (5 atoms, 128 k-points, 128-point k-mesh for the density and further k-points of its own for the field's response): 19 s on 4 vCPUs (AMD EPYC).", "pydefect, finite-size charge corrections, 14 runs: 2 to 3 s each on 4 vCPUs, summing to 32 s.", "Its runs, timed or not, include those on the perfect crystal, and any on an element, but not those behind its hull of competing phases."]}}